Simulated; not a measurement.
{"formula": "Sr2AgIn3", "space_group": "Cm", "property": "plasma frequency and Fermi velocity", "method": {"name": "r²SCAN", "program": "The DFT code and BoltzTraP2 26.3.1", "known_error": "In our tests on 28 metals, its plasma frequencies missed the measured ones by 13% in the median and were mostly too high, most of all in the magnets Fe and FeSn, at 1.7 and 2.6 times the measured."}, "notes": ["BoltzTraP2 interpolated the bands from 328 irreducible k-points. The sums over the Fermi surface are at 300 K, without spin–orbit coupling. The plasma frequency is Drude's, unscreened. All electrons are taken to have one mean free path λ, which isn't calculated. Correlations that make electrons heavier are left out."], "structure": {"cell": {"a": 11.721, "b": 4.943, "c": 8.017, "beta": 132.19}, "sites": [["Sr", "2a", 0, 0, 0], ["Sr", "2a", 0.0885, 0, 0.5923], ["Ag", "2a", 0.3786, 0, 0.5782], ["In", "2a", 0.3838, 0, 0.1954], ["In", "2a", 0.6992, 0, 1.0032], ["In", "2a", 0.7161, 0, 0.4092]], "relaxed_in": "r²SCAN", "starting_structure": "a calculated one from the Alexandria database"}, "values": {"plasma_frequency_eV": 3.4, "rms_fermi_velocity_1e5_m_per_s": 4.96, "resistivity_times_mean_free_path_1e-16_ohm_m2": 24.0, "lowest_plasma_frequency_eV": 2.79, "highest_plasma_frequency_eV": 4.04, "resistivity_times_mean_free_path_along_best_axis_1e-16_ohm_m2": 18.4, "resistivity_times_mean_free_path_along_worst_axis_1e-16_ohm_m2": 33.3}, "ground_state": {"method": "r²SCAN", "program": "dft", "energy_above_hull_meV_per_atom": 9, "magnetic_order": "none"}, "notes_on_the_results": {"notes": ["The plasma frequency is 4.04 eV along b, 3.26 at 15° from a and 2.79 at 15° from the normal to the ab plane, with a root mean square of 3.40. On their own k-mesh, these sums have 0.52 states per eV and atom at the Fermi level.", "The resistivity times λ is 18.4 × 10⁻¹⁶ Ω m² along b, 24.6 at 18° from a and 33.3 at 18° from the normal to the ab plane, with a harmonic mean of 24.0."]}, "run_times": {"this_property": ["r²SCAN single point with band energies, 3 runs (6 atoms, 288 k-points): from 21 s (bands at 137 k-points) to 24 s (bands at 328 k-points) on 16 vCPUs (AMD EPYC), summing to 67 s.", "BoltzTraP2, band interpolation and Boltzmann transport, 2 runs (6 atoms, 3 bands): 5 s (328 irreducible k-points) and 7 s (137 irreducible k-points) on 4 vCPUs (AMD EPYC).", "Together these used 19 vCPU-minutes."]}}